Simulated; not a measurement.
{"formula": "SnIrTe", "space_group": "P2_1", "property": "Mössbauer parameters", "of": {"nucleus": "193Ir"}, "method": {"name": "r²SCAN", "program": "dft", "known_error": "These runs use's own PAW data, which differ from the ground state's."}, "notes": ["Spin–orbit coupling is left out, which can move the gradients at and beside Sn, Ir and Te. In our tests it moved some heavy elements' by next to nothing, and Bi's in Bi₂Se₃ by over half.", "The remaining notes are on the crystal's structure and ground state.", "With spin–orbit coupling a gap in r²SCAN is usually too narrow, so it needn't be nearer the real one than the gap without."], "caution": "The crystal's structure or ground state is in some doubt; see the notes after the results.", "values": {"sites": {"Ir1": {"isomer_shift_mm_per_s": -0.68, "quadrupole_splitting_mm_per_s": 2.37, "Vzz_1e21_V_per_m2": 15.3, "asymmetry": 0.17, "Vzz_axis": "at 72° to its shortest bond (to Te)"}, "Ir2": {"isomer_shift_mm_per_s": -0.59, "quadrupole_splitting_mm_per_s": 3.05, "Vzz_1e21_V_per_m2": 18.4, "asymmetry": 0.67, "Vzz_axis": "at 71° to its shortest bond (to Te)"}}, "mean_isomer_shift_mm_per_s": -0.63}, "structure": {"cell": {"a": 6.708, "b": 6.606, "c": 6.804, "beta": 115.21}, "sites": [["Sn", "2a", 0.1429, 0, 0.1324], ["Sn", "2a", 0.352, 0.4944, 0.4219], ["Ir", "2a", 0.2652, 0.1446, 0.5452], ["Ir", "2a", 0.2793, 0.6477, 0.0387], ["Te", "2a", 0.1496, 0.7702, 0.6282], ["Te", "2a", 0.3414, 0.2757, 0.9317]], "relaxed_in": "r²SCAN", "starting_structure": "a calculated one from the Alexandria database"}, "ground_state": {"method": "r²SCAN", "program": "dft", "energy_above_hull_meV_per_atom": 17, "magnetic_order": "none"}, "notes_on_the_results": {"notes": ["The parameters are for atoms at rest. Velocities are for the γ ray of 73 keV. The splitting has the sign of eQVzz, for the ground level's tabulated quadrupole moment Q of +751 mb (Stone, IAEA, INDC(NDS)-0833, 2021). A site's number counts its element's sites in the structure's order.", "By Löwdin's projections in the DFT code, Ir1's d orbitals hold 8.17 electrons, and dxy + dx²−y² − (dxz + dyz)/2 − dz² is +0.08, with z along the axis of Vzz; Ir2's d orbitals hold 8.16 electrons, and dxy + dx²−y² − (dxz + dyz)/2 − dz² is +0.10, with z along the axis of Vzz. These counts move charge from anions to cations, so they compare only between sites with like neighbours, and to about 0.03 electron. A positive imbalance makes Vzz more positive, but uneven p orbitals, which aren't counted, often outweigh it.", "The isomer shift is against Ir metal, from the density at the nucleus by a straight line that is fitted to the measured shifts of 7 sites. So few sites make the known error itself unsure, and five of them are complex ions, which we calculated in salts of our own choice.", "The remaining notes are on the crystal's structure and ground state.", "Another structure of this formula, one from Alexandria in space group P2_1/c, lies 15 meV per atom below the crystal.", "Without spin–orbit coupling, a narrow gap in r²SCAN of a compound of Sb, Te, Hg or Tl can be too wide as well as too narrow."]}, "run_times": {"this_property": ["r²SCAN single point with electric field gradients (12 atoms, 150 k-points): 29 s on 4 vCPUs (Intel Xeon).", "r²SCAN single point (12 atoms, 150 k-points): 50 s on 4 vCPUs (AMD EPYC).", "Together these used 5.3 vCPU-minutes."]}}